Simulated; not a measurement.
{"formula": "CaZn11Si", "space_group": "C2/m", "property": "optical response and colour of a metal", "method": {"name": "r²SCAN", "program": "dft", "known_error": "In our tests on 21 metals, its reflectance near 633 nm missed the measured one by 4 percentage points in the median, but by 19 to 28 in copper, TiN and AuAl₂, and in an earlier test by 38 in VN."}, "notes": ["The spectrum is that of independent particles, without local fields or spin–orbit coupling. The free electrons' damping isn't calculated, but taken as 0.1 eV. The transitions between bands are smeared by 0.1 eV, and their lifetimes, which would smooth peaks and dips, are left out.", "A reflectance is a flat surface's at normal incidence, and the colour is that of its mirror reflection in daylight. They and ε are means over polarisations. The film is free-standing and has that mean ε, and the sunlight is AM1.5G. The sphere is far smaller than the wavelength, and a value for a range is a mean over photon energy.", "The lowest plasmon is taken as the first energy at which ε₁ rises through zero with an ε₂ under 2, or under 5 if that zero is sharp. The strongest peak of energy loss can lie far higher. Over 8 eV ε₁ often grazes zero, so the plasmon can be many eV wide, and another zero could have counted. Its energy hasn't been tested against measurement."], "values": {"unscreened_plasma_energy_of_free_electrons_eV": 5.61, "least_unscreened_plasma_energy_over_polarisations_eV": 5.02, "polarisation_of_plasmon_and_onset": "in the direction in which the crystal conducts best", "lowest_plasmon_eV": 12.65, "interband_onset_eV": null, "reflectance_percent": {"450 nm": 75, "550 nm": 75, "633 nm": 74, "650 nm": 73}, "permittivity_at_633_nm": {"ε1": -21, "ε2": 38}, "interband_ε2": {"0.5 eV": 98, "0.75 eV": 85, "1 eV": 78, "1.25 eV": 64, "1.5 eV": 51, "2 eV": 37, "3 eV": 14, "5 eV": 3.4}, "plasmonic_quality_−ε1/ε2_at_633_nm": 0.55, "colour_CIELAB": {"L*": 89, "a*": -1, "b*": 0, "C*": 1}, "sunlight_absorbed_by_an_opaque_piece_percent": 24, "daylight_through_a_10_nm_film_percent": 11, "width_of_hyperbolic_range_eV": 0.0, "absorption_of_a_small_sphere_in_water_um2_per_um3": {"400 to 700 nm": 7.5, "700 to 1350 nm": 2.3}, "mean_interband_ε2_from_800_to_2500_nm": 74}, "structure": {"cell": {"a": 5.195, "b": 12.423, "c": 6.713, "beta": 112.51}, "sites": [["Ca", "2a", 0, 0, 0], ["Zn", "2c", 0, 0, 0.5], ["Zn", "4e", 0.25, 0.25, 0], ["Zn", "8j", 0.1113, 0.3895, 0.2203], ["Zn", "8j", 0.1669, 0.1783, 0.3549], ["Si", "2d", 0, 0.5, 0.5]], "relaxed_in": "r²SCAN", "starting_structure": "a calculated one from the Alexandria database"}, "ground_state": {"method": "r²SCAN", "program": "dft", "energy_above_hull_meV_per_atom": 102, "magnetic_order": "none"}, "notes_on_the_results": {"notes": ["The free electrons' plasma energy is 5.61 eV (6.6 at 7° from a, 5.0 nearly perpendicular to the ab plane and 5.0 along b). The plasmon is given for light polarised in the direction in which the crystal conducts best. With the transitions between bands, the lowest plasmon lies at 12.65 eV, where that polarisation's ε₁ rises through zero and ε₂, with the free electrons' part, is 0.67.", "For light polarised in the direction in which the crystal conducts best, the ε₂ of the transitions between bands is already over 1 at 0.3 eV, the lowest energy that is looked at, so no onset is given. A clear window, in which it stays under 1 just above the plasmon, is looked for only where the plasmon lies under 5 eV.", "At 633 nm, depending on the polarisation, the reflectance runs from 70 to 77%, a contrast of 8 points by the unrounded values.", "The absorption of a small sphere of it in water has no strong, clear peak between 0.5 and 5 eV, but rises to 85 μm² per μm³ by 5 eV. The sphere's plasmon needs ε₁ near −3.5 and a small ε₂.", "From 0.88 eV to 1.00 eV, ε₁ is negative for one polarisation and positive for another. But to count as hyperbolic it has to be larger in size than ε₂ in both, and no such range is 0.05 eV wide. Within that stretch it comes nearest at 0.95 eV, where ε is −34 + 82i at 13° from a and 1.8 + 74i at 35° from c."]}, "run_times": {"this_property": ["r²SCAN single point with independent-particle optics (13 atoms, 375 k-points, 141 bands, k·p interpolation between the k-points): 66 s on 16 vCPUs (AMD EPYC)."]}}